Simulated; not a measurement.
{"formula": "C18H17FO4", "space_group": "P-1", "property": "band gap", "method": {"name": "HSE06, without phonons or spin–orbit coupling, but for the values that name the coupling", "program": "dft", "known_error": ""}, "notes": ["HSE06's band edges were sought on its k-mesh, at points where the ground state's bands lie at or near their edges, and where its own levels pointed to a narrower gap. So a place that symmetry doesn't fix is usually taken from those bands, and is only rough.", "Coordinates of k are in the reciprocal axes of the conventional cell."], "structure": {"cell": {"a": 8.383, "b": 8.685, "c": 10.016, "alpha": 87.84, "beta": 72.46, "gamma": 86.06}, "sites": [["C", "2i", 0.0367, 0.2888, 0.4207], ["C", "2i", 0.0507, 0.1727, 0.0641], ["C", "2i", 0.0533, 0.4214, 0.3355], ["C", "2i", 0.0562, 0.0623, 0.165], ["C", "2i", 0.0667, 0.406, 0.8267], ["C", "2i", 0.0864, 0.5328, 0.724], ["C", "2i", 0.1571, 0.2392, 0.4843], ["C", "2i", 0.1894, 0.3701, 0.8867], ["C", "2i", 0.1907, 0.2573, 0.9948], ["C", "2i", 0.1969, 0.5044, 0.314], ["C", "2i", 0.208, 0.0286, 0.1977], ["C", "2i", 0.2372, 0.9671, 0.7631], ["C", "2i", 0.2977, 0.3234, 0.4582], ["C", "2i", 0.3212, 0.4553, 0.3741], ["C", "2i", 0.3375, 0.2282, 0.0354], ["C", "2i", 0.3472, 0.112, 0.1332], ["C", "2i", 0.3504, 0.8824, 0.3371], ["C", "2i", 0.3928, 0.6937, 0.9734], ["H", "2i", 0.0468, 0.6558, 0.1451], ["H", "2i", 0.0651, 0.8014, 0.9611], ["H", "2i", 0.0742, 0.7751, 0.5627], ["H", "2i", 0.1398, 0.1397, 0.5543], ["H", "2i", 0.211, 0.6112, 0.2535], ["H", "2i", 0.2514, 0.9858, 0.8662], ["H", "2i", 0.2625, 0.8453, 0.7353], ["H", "2i", 0.3006, 0.4351, 0.8477], ["H", "2i", 0.3222, 0.0388, 0.686], ["H", "2i", 0.3188, 0.793, 0.4181], ["H", "2i", 0.3174, 0.5979, 0.0213], ["H", "2i", 0.3206, 0.8035, 1.0031], ["H", "2i", 0.3849, 0.9847, 0.38], ["H", "2i", 0.4328, 0.5179, 0.3601], ["H", "2i", 0.4546, 0.8392, 0.2491], ["H", "2i", 0.4613, 0.0883, 0.1609], ["H", "2i", 0.4315, 0.682, 0.8596], ["O", "2i", 0.074, 0.0194, 0.7593], ["O", "2i", 0.2033, 0.9165, 0.2952], ["O", "2i", 0.2152, 0.6051, 0.6876], ["O", "2i", 0.4669, 0.3181, 0.9741], ["F", "2i", 0.4166, 0.2756, 0.5189]], "relaxed_in": "r²SCAN+rVV10", "starting_structure": "a measured one from the Crystallography Open Database"}, "values": {"band_gap_eV": 2.54, "gap_type": "indirect, but nearly direct", "valence_top_at": "Γ", "conduction_bottom_at": "near k = (0.24, 0.3, 0.11)", "least_direct_gap_eV": 2.56, "least_direct_gap_at": "Γ", "band_gap_with_spin_orbit_eV": 2.54}, "ground_state": {"method": "r²SCAN+rVV10", "program": "dft", "energy_above_hull_meV_per_atom": 249, "band_gap_eV": 1.87, "magnetic_order": "none"}, "notes_on_the_results": {"notes": ["At their nearest, the two edges' k-points lie 0.27 Å⁻¹ apart.", "Spin–orbit coupling doesn't change the gap in r²SCAN on this structure, and so is taken not to change HSE06's.", "The remaining notes are on the crystal's structure and ground state.", "Its volume ends 5% smaller than in the measured structure from which it began. The calculation leaves out thermal and zero-point expansion."]}, "run_times": {"this_property": ["HSE06 single point with band energies (80 atoms, 18 k-points, bands at 7 k-points): 65 s on 32 vCPUs (Intel Xeon).", "r²SCAN single point, 2 runs (80 atoms): 18 s (18 k-points) and 66 s (72 k-points) on 16 vCPUs (Intel Xeon).", "r²SCAN single point with band energies, 3 runs (80 atoms, 18 k-points): from 14 s (bands at 15 k-points) to 46 s (bands at 69 k-points) on 16 vCPUs (Intel Xeon), summing to 83 s.", "r²SCAN+SOC single point with band energies (80 atoms, 18 k-points, with a search for the band edges over many further k-points): 81 s on 16 vCPUs (Intel Xeon).", "Together these used 1.7 vCPU-hours.", "Of these, the runs added for a study of the band edges with spin–orbit coupling (methods run: r²SCAN, r²SCAN+SOC) used 66 vCPU-minutes.", "A calculation may also rest on runs that weren't added for it."]}}